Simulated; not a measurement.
{"formula": "YNiSi3", "space_group": "Cmmm", "property": "sound speeds, the Debye temperature, and rough estimates of the thermal conductivity", "method": {"name": "Christoffel's equation for sound, starting from the crystal as relaxed in vdW-DF2", "program": "VASP 6.6.1", "in_general": "The elastic constants, from strained cells in the ground state's own method, give the speeds and the Debye temperature. Cahill's model gives the conductivity of a glass, and Slack's formula a rough one for the crystal, with no scattering calculated and the anharmonicity guessed from Poisson's ratio. In our test on 51 measured crystals, with r²SCAN's elastic constants, Slack's was typically off by a factor of 2.6, either way. The ground state's own program gives the stresses. Our own scripts fit the elastic constants to them, and apply the published formulas."}, "structure": {"cell": {"a": 4.037, "b": 21.297, "c": 4.08}, "sites": [["Y", "4i", 0, 0.1691, 0], ["Ni", "4j", 0, 0.3907, 0.5], ["Si", "4i", 0, 0.444, 0], ["Si", "4j", 0, 0.056, 0.5], ["Si", "4j", 0, 0.2821, 0.5]], "relaxed_in": "vdW-DF2", "starting_structure": "a calculated one from the Materials Project"}, "values": {"longitudinal_sound_speed_of_a_polycrystal_in_km/s": null, "shear_sound_speed_of_a_polycrystal_in_km/s": null, "Debye_mean_of_the_sound_speeds_in_km/s": null, "highest_sound_speed_in_any_direction_in_km/s": null, "lowest_sound_speed_in_any_direction_in_km/s": null, "acoustic_impedance_of_a_polycrystal_in_MRayl": null, "Debye_temperature_from_the_elastic_constants_in_K": null, "least_lattice_thermal_conductivity_at_300_K_by_Cahill's_model_in_W/(m_K)": null, "lattice_thermal_conductivity_at_300_K_by_Slack's_formula_in_W/(m_K)": null}, "notes_on_the_results": {"notes": ["Sound, from the elastic constants by VASP's vdW-DF2: not settled, since a strained cell's calculation failed."]}, "run_times": {"this_calculation": ["The learned potential PET-OMat, finite-difference Hessian to precondition DFT's relaxation, 3 runs (10 atoms): 14 to 15 s each on 4 vCPUs (AMD EPYC), summing to 43 s.", "VASP, vdW-DF2 relaxation in a fixed cell for the elastic constants, 2 runs (10 atoms, 14×14×14 k-mesh): 72 min (3 steps) and 3.9 h (4 steps) on 16 vCPUs (AMD EPYC).", "VASP, vdW-DF2 relaxation in a fixed cell for the elastic constants, unfinished (10 atoms, 14×14×14 k-mesh): 6.0 h on 16 vCPUs (AMD EPYC).", "Together these used 178 vCPU-hours."]}}